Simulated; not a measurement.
{"formula": "MoSeS", "space_group": "R3m", "property": "point defect", "of": {"defect": "N on S's site"}, "method": {"name": "r²SCAN+rVV10 supercell at one k-point, searched from several starting structures in PBEsol, corrected for its size, and set against HSE06's band edges", "program": "VASP 6.6.1, with our DFT code for the band edges and the permittivity, and pydefect 0.10.1 for the correction", "known_error": "Twenty-four acceptors' levels were 0.26 eV from measured ones on average, and mostly too deep; formation energies were 0.5 eV off for Schottky and Frenkel pairs, nearly all in halides, and a like calculation of neutral oxygen vacancies was 0.8 eV off."}, "notes": ["Charges from +1 to −1 were calculated, in a supercell of 48 atoms whose images lie 9.8 Å apart. There, at one mean-value k-point, away from Γ, VASP relaxed six defect structures with PBEsol, and then, with r²SCAN+rVV10, the best at each charge that the defect held. A relaxation stops, often at its first step in the second functional, once it is predicted to gain under 4 meV more in the first or 8 meV in the second, and that gain is counted. One that runs out of steps may have up to 50 meV left. The size correction (after Kumagai and Oba) uses a static permittivity of 6.6 to 16.0 by axis.", "N₂ is taken as no richer than at 1000 K and 1 bar, and all else is at 0 K."], "caution": "Some of these results are doubtful; see the notes after them.", "values": {"host_band_gap_eV": 1.38, "stable_charges": [0, -1], "transition_levels": [{"charges": "0/-1", "above_valence_band_eV": 0.08, "below_conduction_band_eV": 1.29, "kind": "probably a shallow acceptor"}], "formation_energy_with_fermi_level_at_valence_band_top_eV": {"0": 1.77, "-1": 1.85}, "formation_energy_with_fermi_level_in_mid_gap_eV": 1.16, "growth_for_these_energies": {"favours_the_defect": "most", "chemical_potentials_from_elements_at_0_K_eV": {"N": -1.03, "S": -1.38}, "in_equilibrium_with": ["the phases into which the crystal would decompose, in its place", "N₂ gas at 1000 K and 1 bar", "solid Mo₃Se₄S₂ from our own calculations", "solid Mo₅N₆ (structure by analogy)"]}, "unpaired_electrons": {"0": 1, "-1": 0}}, "structure": {"cell": {"a": 3.241, "c": 19.07}, "sites": [["Mo", "3a", 0, 0, 0], ["Se", "3a", 0, 0, 0.2447], ["S", "3a", 0, 0, 0.4131]], "relaxed_in": "r²SCAN+rVV10", "starting_structure": "a calculated one from the Open Quantum Materials Database"}, "ground_state": {"method": "r²SCAN+rVV10", "program": "our DFT code", "energy_above_hull_meV_per_atom": 7, "magnetic_order": "none"}, "notes_on_the_results": {"notes": ["Aligned by the mean electrostatic potential, HSE06's valence-band top lies 0.24 eV below r²SCAN+rVV10's, and its conduction-band bottom 0.19 eV above r²SCAN+rVV10's, whose gap is 0.94 eV with the supercell's settings. Unless it is said below, a deep level stays put while those edges move, so its depth changes by that edge's shift.", "At a charge of 0 the hole has a wide orbital made of the band's own states, so that hole's energy is counted from the valence-band top, and moves with it from r²SCAN to HSE06.", "At a charge of −1, it has 3 Mo at 2.01 Å, where S had 3 Mo at 2.41 Å, and lies 0.6 Å off the site. At a charge of 0, with one unpaired electron and 41% of the atoms' spin on one N and two Mo, it has 3 Mo at 2.01 Å, where S had 3 Mo at 2.41 Å, and lies 0.6 Å off the site.", "These energies put the crystal 7 meV per atom above its competing phases of other formulas, which is within the functional's error, so it is taken as level with them, which narrows the chemical potentials' range or fixes them.", "With the Fermi level at the valence-band top, the formation energy is 2.07 eV at a charge of +1. By these runs that charge is never stable, and in a larger cell the defect may not keep it.", "The level (0/−1) is probably shallow, since nearly all of its depth is the correction for the cell's size. Only the nearest neighbours are listed, so longer bonds may be left out.", "The remaining notes are on the crystal's structure and ground state.", "At its size, the gap in r²SCAN+rVV10 is typically 20 to 40% too narrow, by our tests, and can be under half the real one."]}, "run_times": {"this_property": ["Our DFT code, r²SCAN single point, 2 runs (3 atoms): 3 s (196 k-points) and 4 s (722 k-points) on 4 vCPUs (AMD EPYC).", "Our DFT code, r²SCAN single point with band energies, 3 runs (3 atoms): from 4 s (196 k-points, bands at 37 k-points) to 6 s (432 k-points, bands at 4 k-points) on 4 vCPUs (AMD EPYC), summing to 16 s.", "Our DFT code, HSE06 single point with band energies (3 atoms, 432 k-points, bands at 3 k-points): 39 s on 16 vCPUs (AMD EPYC).", "Our DFT code, r²SCAN DFPT Γ-point phonons, permittivity and Born charges with their ground state (3 atoms, 338 k-points, further k-points of its own for the field's response): 28 s on 4 vCPUs (AMD EPYC).", "pydefect, finite-size charge corrections, 6 runs: 2 to 3 s each on 4 vCPUs (AMD EPYC), summing to 15 s.", "Its runs, timed or not, include those on the perfect crystal, and any on an element, but not those behind its hull of competing phases."]}}